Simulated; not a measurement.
{"formula": "ZnMnSnO4", "space_group": "P4_122", "property": "relaxed structure and formation energy", "method": {"name": "r²SCAN+U (U = 1.7 eV on Mn)", "program": "dft", "known_error": "On oxides and halides with a U in our tests, it missed measured formation enthalpies by 0.03 eV per atom and volumes by 1% on average. Its competing phases and elements may have used one too. Put on one zero, their energies agreed within 0.13 meV per atom in nine of ten, but about one magnetic run in fifty ended in another state."}, "notes": ["A learned potential took the relaxation's first steps, and DFT finished it. No distortion of lower symmetry was looked for, except any that an order of spins or orbitals brings, so the crystal may be unstable against one.", "The values with spin–orbit coupling rest on a further run, with no atom moved and the spins started along c. All the others leave it out.", "The hull is built from a list of measured and predicted phases of these elements, in the same method. Most of those were relaxed by a learned potential and then loosely by DFT, which in a few left the potential's cell as it was.", "The energies of the metals with a U, and of O₂, F₂ and Cl₂, each have a shift that is fitted to measured formation enthalpies.", "A label such as O1 counts that element's sites, in the structure's order.", "The formation energy is relative to hcp Zn, Mn's fitted energy, grey Sn and O₂'s fitted energy.", "Our list of phases has no other structure of this formula, so none was compared.", "In our tests on oxides of divalent Mn or Ni, the gap in r²SCAN with a U was mostly too narrow, by up to 1.8 eV.", "r²SCAN+U can choose the wrong magnetic order, or give one to a crystal that really has none."], "structure": {"cell": {"a": 6.229, "c": 8.743}, "sites": [["Zn", "4a", 0, 0.2292, 0], ["Mn", "4c", 0.2506, 0.2506, 0.375], ["Sn", "4b", 0.5, 0.2383, 0], ["O", "8d", 0.0204, 0.2562, 0.7585], ["O", "8d", 0.259, 0.4763, 0.987]], "relaxed_in": "r²SCAN+U (U = 1.7 eV on Mn)", "before_relaxation": {"source": "a calculated one from the Open Quantum Materials Database", "space_group": "P4_122", "cell": {"a": 6.234, "c": 8.746}, "sites": [["Zn", "4a", 0, 0.2295, 0], ["Mn", "4c", 0.2515, 0.2515, 0.375], ["Sn", "4b", 0.5, 0.2373, 0], ["O", "8d", 0.0175, 0.2559, 0.7585], ["O", "8d", 0.2581, 0.4764, 0.9884]]}}, "values": {"formation_energy_eV_per_atom": -1.907, "energy_above_hull_meV_per_atom": 0, "band_gap_eV": 1.68, "gap_is_direct": true, "least_direct_gap_eV": 1.68, "density_g_per_cm3": 5.93, "volume_Å3_per_atom": 12.12, "magnetic_order": "antiferromagnetic", "kind_of_order_is_decided_in_this_method": true, "net_moment_μB_per_formula_unit": 0.0, "formation_energy_with_spin_orbit_eV_per_atom": -1.903, "band_gap_with_spin_orbit_eV": 1.68, "dimensions_of_bonding": 3, "is_polar": false, "nearest_neighbours_Å": {"Sn–O": 2.04, "Mn–O": 2.05, "Zn–O": 2.06}, "neighbours": {"Zn": "6 O (2 at 2.06, 2 at 2.12 and 2 at 2.23 Å) [ZnO₆ octahedron, angles 81 to 102°]", "Mn": "4 O (2 at 2.05 and 2 at 2.09 Å) [MnO₄ tetrahedron]", "Sn": "6 O (2 at 2.04, 2 at 2.08 and 2 at 2.11 Å) [SnO₆ octahedron, angles 82 to 98°]", "O1": "1 Sn at 2.04 Å, 1 Mn at 2.05 Å and 2 Zn at 2.06 and 2.12 Å", "O2": "2 Sn at 2.08 and 2.11 Å, 1 Mn at 2.09 Å and 1 Zn at 2.23 Å"}, "shortest_distances_of_other_pairs_Å": {"Zn–Zn": 2.98, "Zn–Sn": 3.12, "Sn–Sn": 3.18, "Zn–Mn": 3.54, "Mn–Sn": 3.59, "Mn–Mn": 3.8}, "lowest_mixture_of_other_formulas": [{"formula": "Mn2SnO4", "space_group": "Imma", "share_of_atoms": 0.5, "formation_energy_eV_per_atom": -1.989, "structure_is_from": "the Materials Project"}, {"formula": "ZnO", "space_group": "P6_3mc", "share_of_atoms": 0.286, "formation_energy_eV_per_atom": -1.71, "structure_is_from": "the Materials Project"}, {"formula": "SnO2", "space_group": "P4_2/mnm", "share_of_atoms": 0.214, "formation_energy_eV_per_atom": -1.968, "structure_is_from": "the Materials Project"}], "energy_above_that_mixture_meV_per_atom": -2}, "notes_on_the_results": {"notes": ["Through its 6 O, Zn shares edges with 2 Zn and 4 Sn, and corners with 6 Mn. Through its 4 O, Mn shares corners with 6 Zn and 6 Sn. Through its 6 O, Sn shares edges with 4 Zn and 2 Sn, and corners with 6 Mn.", "The relaxed crystal is itself among the listed phases, one from OQMD.", "Occupations of the d shells' natural orbitals, out of 1 for each spin, with U = 1.7 eV on Mn: Mn, majority 1.00 × 2, 0.99 × 3 and minority 0.07 × 3, 0.03 × 2.", "The band gap is direct, at Γ."]}, "run_times": {"relaxation_and_ground_state": ["The learned potential PET-OMat, first guess at the structure, which DFT may not use (28 atoms): 8 s on 4 vCPUs (Intel Xeon).", "r²SCAN+U single point, 9 runs (spin-polarised): from 16 s (28 atoms, 36 k-points, light settings) to 3.2 min (28 atoms, 108 k-points) on 4 vCPUs, summing to 8.8 min.", "r²SCAN+U single point, 6 runs (spin-polarised): from 12 s (28 atoms, 36 k-points, light settings) to 29 s (56 atoms, 16 k-points, light settings) on 16 vCPUs (AMD EPYC), summing to 2.0 min.", "r²SCAN+U relaxation (28 atoms, 36 k-points, spin-polarised, 5 steps): 22 s on 16 vCPUs (AMD EPYC).", "r²SCAN+U single point with band energies, 3 runs (28 atoms, spin-polarised): from 13 s (36 k-points, bands at 12 k-points) to 73 s (108 k-points, bands at 58 k-points) on 16 vCPUs (Intel Xeon), summing to 2.0 min.", "r²SCAN+U+SOC single point with band energies (28 atoms, 36 k-points, bands at 12 k-points): 13 min on 4 vCPUs (Intel Xeon).", "Together these used 2.6 vCPU-hours."]}}